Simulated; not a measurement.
{"formula": "C13H14O2S2", "space_group": "P-1", "property": "effective masses", "method": {"name": "r²SCAN+rVV10 without spin–orbit coupling or phonons, as the bare bands' conductivity masses, averaged over each edge's carriers at 300 K", "program": "The DFT code and BoltzTraP2 26.3.1"}, "notes": ["A carrier's mass is the harmonic mean over directions.", "The distance to the next band is the least at one k-point, among the states within 0.1 eV of the edge.", "A density-of-states mass gives the effective density of states at 300 K, and can lie under the conductivity mass where a band isn't parabolic.", "Coordinates of k are in the reciprocal axes of the conventional cell.", "The remaining notes are on the crystal's structure and ground state.", "In a crystal of molecules, the gap in r²SCAN+rVV10 was typically 35 to 45% narrower than by G₀W₀ in our tests."], "values": {"electron_mass_mₑ": 5.3, "electron_masses_by_direction_mₑ": {"at 6° from a": 2.1, "at 21° from b": 19, "at 17° from the normal to the ab plane": 24}, "electron_density_of_states_mass_mₑ": 6.7, "effective_density_of_conduction_states_at_300_K_per_cm3": 4.4e+20, "conduction_bottom_at": "near k = (0.54, −0.15, 0.17)", "distance_to_the_next_conduction_band_eV": 0.09, "hole_mass_mₑ": 13, "hole_masses_by_direction_mₑ": {"at 22° from [111]": 9.5, "at 5° from [1−11]": 13, "at 12° from [10−1]": 21}, "hole_density_of_states_mass_mₑ": 7.8, "effective_density_of_valence_states_at_300_K_per_cm3": 5.5e+20, "valence_top_at": "zone-boundary point k = (0.5, 0, 0)", "distance_to_the_next_valence_band_eV": 0.01}, "structure": {"cell": {"a": 7.736, "b": 8.776, "c": 9.641, "alpha": 77.93, "beta": 70.46, "gamma": 84.05}, "sites": [["C", "2i", 0.0003, 0.303, 0.1064], ["C", "2i", 0.0613, 0.198, 0.0088], ["C", "2i", 0.097, 0.3155, 0.2015], ["C", "2i", 0.1406, 0.0984, 0.6061], ["C", "2i", 0.178, 0.2698, 0.5668], ["C", "2i", 0.2187, 0.104, 0.0065], ["C", "2i", 0.2547, 0.2215, 0.2002], ["C", "2i", 0.2904, 0.3343, 0.4148], ["C", "2i", 0.314, 0.1153, 0.1024], ["C", "2i", 0.32, 0.6808, 0.1137], ["C", "2i", 0.3381, 0.4872, 0.3714], ["C", "2i", 0.3597, 0.228, 0.3022], ["C", "2i", 0.4013, 0.7888, 0.3926], ["H", "2i", -0.011, 0.1899, 0.9322], ["H", "2i", 0.0197, 0.0756, 0.7051], ["H", "2i", 0.0492, 0.3978, 0.2769], ["H", "2i", 0.1221, 0.6237, 0.8915], ["H", "2i", 0.1213, 0.0566, 0.5134], ["H", "2i", 0.186, 0.6299, 0.151], ["H", "2i", 0.2579, 0.0314, 0.6307], ["H", "2i", 0.2655, 0.0228, 0.9294], ["H", "2i", 0.3084, 0.7911, 0.1513], ["H", "2i", 0.3773, 0.6994, -0.008], ["H", "2i", 0.3213, 0.8721, 0.3356], ["H", "2i", 0.4363, 0.0436, 0.1038], ["H", "2i", 0.426, 0.8396, 0.478], ["H", "2i", 0.4685, 0.2412, 0.6873], ["O", "2i", 0.114, 0.3541, 0.6608], ["O", "2i", 0.4945, 0.1414, 0.303], ["S", "2i", 0.2743, 0.6169, 0.495], ["S", "2i", 0.4771, 0.544, 0.1831]], "relaxed_in": "r²SCAN+rVV10", "starting_structure": "a measured one from the Crystallography Open Database"}, "ground_state": {"method": "r²SCAN+rVV10", "program": "dft", "energy_above_hull_meV_per_atom": 188, "magnetic_order": "none"}, "notes_on_the_results": {"notes": ["The conduction band comes within 0.02 eV of its bottom at the zone-boundary point k = (0.5, 0, 0) too.", "The remaining notes are on the crystal's structure and ground state.", "Its volume ends 5% smaller than in the measured structure from which it began. The calculation leaves out thermal and zero-point expansion."], "on_the_method": {"known_error": "We have no test on crystals of molecules or on bands as narrow as its electrons' and holes', whose masses depend strongly on the functional, and whose real carriers often hop as small polarons."}}, "run_times": {"this_property": ["r²SCAN+rVV10 single point with band energies, 6 runs (62 atoms, 18 k-points): from 9 s (bands at 1 k-point) to 1.8 min (bands at 320 k-points) on 16 vCPUs, summing to 6.2 min.", "BoltzTraP2, band interpolation and Boltzmann transport (62 atoms, 8 bands, 352 irreducible k-points): 5 s on 4 vCPUs (AMD EPYC).", "Together these used 99 vCPU-minutes."]}}